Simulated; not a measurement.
{"formula": "CsPbVBr6", "space_group": "C2", "property": "refractive index and optical absorption", "method": {"name": "r²SCAN+U+rVV10 by independent particles, moved to HSE06's gap, without excitons, local fields, phonons or spin–orbit coupling", "program": "dft", "known_error": "We have no test on magnets, and in our tests on 54 other crystals with direct gaps over 1.2 eV, it missed the refractive index measured below the gap by 3% on average."}, "notes": ["In a magnet one shift for all transitions is crude, and those within an ion's own shell, which colour many such crystals, are missing. If p, d or f levels of Pb form a band edge, spin–orbit coupling mixes them, which can brighten a weak or forbidden transition, though not one that parity forbids, and can shrink the spread between polarisations.", "HSE06 can hold up moments and open a false gap in a compound that is really a metal, as many with one d electron or a mixed valence are.", "The onsets share the error of HSE06's gap. In our tests on 44 magnetic insulators of 3d metals, HSE06 missed the measured gap, mostly an edge of absorption, by 0.7 eV on average, and was usually too wide.", "Coordinates of k are in the reciprocal axes of the conventional cell.", "The remaining notes are on the crystal's structure and ground state.", "In our tests on five chlorides and bromides, the gap in r²SCAN with a U was up to 1.5 eV too narrow.", "r²SCAN+U+rVV10 can choose the wrong magnetic order, or give one to a crystal that really has none.", "With a U, an order of the d orbitals can distort a crystal far more than it really does."], "caution": "The crystal's structure or ground state is in some doubt; see the notes after the results.", "structure": {"cell": {"a": 7.213, "b": 12.746, "c": 7.717, "beta": 90.41}, "sites": [["Cs", "2a", 0, 0, 0], ["Pb", "2b", 0, 0.3361, 0.5], ["V", "2b", 0, 0.6668, 0.5], ["Br", "4c", 0.13, 0.524, 0.3003], ["Br", "4c", 0.1441, 0.8055, 0.302], ["Br", "4c", 0.2108, 0.171, 0.3059]], "relaxed_in": "r²SCAN+U+rVV10 (U = 1 eV on V)", "starting_structure": "a calculated one from the Alexandria database"}, "values": {"refractive_index_at_long_wavelengths": 1.88, "electronic_permittivity": 3.53, "refractive_index_at_589_nm": 2.04, "refractive_index_at_589_nm_by_polarisation": {"along c": 1.88, "along a": 2.1, "along b": 2.15}, "birefringence_at_long_wavelengths": 0.099, "birefringence_at_589_nm": 0.27, "abbe_number": null, "onset_of_direct_absorption_at_1_per_μm_eV": 2.21, "onset_above_band_gap_eV": 0.02, "onset_of_direct_absorption_at_10_per_μm_eV": 3.89, "direct_absorption_at_589_nm_per_μm": 0, "efficiency_of_an_ideal_solar_cell_0.5_μm_thick_by_direct_absorption_percent": 15.3}, "ground_state": {"method": "r²SCAN+U+rVV10", "program": "dft", "energy_above_hull_meV_per_atom": 79, "magnetic_order": "ferromagnetic", "kind_of_order_is_decided_in_this_method": false}, "notes_on_the_results": {"notes": ["Every transition is moved up by 1.08 eV, which makes the least direct gap 2.21 eV, as in HSE06. That is also its band gap, to within 0.02 eV.", "The transition across r²SCAN+U+rVV10's least direct gap, at a point near k = (0.17, 0, 0.49), is weak: its Kane energy 2|p|²/m is 0.13 eV, as a mean over polarisations. No transition at that point up to 3.0 eV higher has a mean Kane energy of 1 eV.", "Some polarisation reaches 1 per μm at 2.21 eV, and at 3.13 eV all of them do, a spread of 0.92 eV. The first polarisation lies along b and the last at 20° from c, 90° apart. In between, the strongest absorption falls back to 0.51 per μm, at 2.65 eV.", "Up to 9 eV, the mean ε₂, smoothed by 0.1 eV, has 6 peaks, of which the lowest in energy and the most prominent are 0.87 at 2.3 eV, 0.94 at 3.9 eV, 7.4 at 6.3 eV and 4.8 at 6.9 eV.", "The mean index doesn't rise from 656 nm to 486, where it is 1.97 and 1.88, so it has no Abbe number.", "Sunlight (AM1.5G) offers 10.8 mA/cm² above the band gap of 2.19 eV, of which a film 500 nm thick on a mirror, with no reflection at its front, absorbs 8.8. With only the radiative loss of a perfect absorber with that gap, a film's efficiency would be 15.3%.", "The remaining notes are on the crystal's structure and ground state.", "The crystal's relaxation began in space group P312 with 9 atoms in the primitive cell, and didn't keep that symmetry.", "The magnetic order is undecided, since the lowest states are too close to rank with confidence. The spins lie 7.2 Å or more apart and hardly couple, so they would be paramagnetic at all but the lowest temperatures."]}, "run_times": {"this_property": ["HSE06 single point with band energies (9 atoms, 3×3×3 k-mesh, bands at 9 k-points, spin-polarised): 72 s on 16 vCPUs (Intel Xeon).", "r²SCAN+U+rVV10 single point with independent-particle optics (9 atoms, 108 k-points, 105 bands, k·p interpolation between the k-points, spin-polarised): 1.9 min on 16 vCPUs (Intel Xeon).", "r²SCAN+U+rVV10 single point with independent-particle optics (9 atoms, 108 k-points, 1 k-point for the optics, 22 empty bands, spin-polarised): 80 s on 16 vCPUs (Intel Xeon).", "Together these used 70 vCPU-minutes."]}}